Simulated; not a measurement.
{"step": "WCl* + H* → W* + HCl*", "face": "tetragonal WSi₂(112)", "about": "Part of a network of reactions for the thermal atomic layer deposition of WSi2 on itself. The slab was cut from the crystal at rev-vdW-DF2's lattice (a = 3.226, c = 7.858 Å), and is 8.4 Å thick, with its lowest 57% of atoms held and Si outermost. In rev-vdW-DF2 it had the lowest surface energy of 19 endings of 9 low-index faces that aren't polar, each in its smallest cell, at chemical potentials midway between those of the film's equilibria with its two neighbouring solids. In rev-vdW-DF2's tests of this slab with Cl, CO and an adatom, a finer k-mesh than the energies' moved an energy of adsorption by up to 0.005 eV (0.3%), a wider cell (where the site was the same) by 0.04 eV (2.4%), and more held layers by 0.09 eV (5.5%), where the percentages are of those energies' mean size. Its outer atoms shift off their symmetric places, in patterns that lie within 0.02 eV a cell of one another. The film is taken to be this form of the crystal, though it may grow in another, or be amorphous.", "method": "Plane-wave PAW DFT in our DFT code. rev-vdW-DF2 made the structures and vibrations, from starts that learned potentials proposed, and r²SCAN+rVV10, optB88-vdW and RPBE are single points on those structures. optB88-vdW is close kin to rev-vdW-DF2, so their agreement shows little, and RPBE has no dispersion, so it binds large fragments too weakly. A star marks what is adsorbed. Each fragment is alone in its cell on a clean face, where a film that grows is crowded and rough. Energies are electronic, with no zero-point energy unless they say so. The slab is W24Si60, with its lowest 48 atoms held, in a cell of 1.24 nm² by 25 Å, with a dipole correction. Its k-mesh is 2×2 shifted for structures and 3×3 for energies, which are extrapolated from a Gaussian smearing of 0.2 eV. Each energy had a search for lower electronic states. rev-vdW-DF2's also tested for a magnet, and the other methods have spin only where it found one. Wavenumbers are with the slab held still, so by the reduced mass the stretch of a bond to one of its atoms is too low, by up to about half where that atom is much the lighter. Reactants and products are each at their lowest found, and apart, from runs that aren't among those timed here. Atoms count as bonded within 1.22 times the sum of their covalent radii plus 0.1 Å, and hollows of different stacking aren't told apart.", "search": "The learned potential PET-MAD began 18 scans and 40 guesses with the bonds half made, and refined the lowest, which it also tried at 24 other places. Another learned potential climbed from 32 copies of the lowest tops. DFT tried 3 of the lowest paths, and a lower one may exist. Moves between sites and conformers are taken to be faster than the step. One calculator jumped between all these structures, which is the likely cause of any warning on its trajectory's energy.", "known_errors": ["Against 15 barriers of small molecules on Ru, Rh, Ir and NiAl, derived from measurements (three are those of functionals that match molecular beams, one of them RPBE), the mean absolute error was 0.41 eV (46% of the mean size) in rev-vdW-DF2, 0.50 (55%) in r²SCAN+rVV10, 0.35 (39%) in optB88-vdW and 0.16 (18%) in RPBE. On average rev-vdW-DF2 put the 7 from the gas 0.56 eV (77%) too low, the 5 splittings on the surface 0.29 eV (31%) too low and the 3 recombinations 0.28 eV (22%) too high. In rev-vdW-DF2, 29 differences between them of over 0.2 eV (0.87 on average) were 58% off, and 86% had the right sign. So rev-vdW-DF2 missed our pass mark (0.2 eV and 25%, with differences under 50% off and 85% right in sign). RPBE met it. Trends between faces are barely tested. No measured case had a halogen, a precursor or a large ligand, or was on Mo or a silicide.", "In all 26 whole reactions that were checked against tabulated enthalpies (of metal halides, carbonyls and RuO₄), all four methods put the way from the gaseous precursor to the film too far uphill, by a mean 1.6 to 1.9 eV a molecule (47% to 57% of the mean size). Their spread doesn't show this error, and how it's shared among the steps is unknown.", "A random 162 steps were searched again on PET-MAD alone, about three times as hard and from another seed. In rev-vdW-DF2 its top was over 0.1 eV lower (about 14% of a typical barrier) in 24, and that much higher in 11. Only 10 of the lower ones were converged saddles that lead to the products, and those were at most 0.5 eV lower.", "As a test of the program alone, VASP made r²SCAN+rVV10 single points on the same structures for 1099 steps of smaller fragments without spin. Its barriers differed from our DFT code's by a mean 0.004 eV (0.6% of their mean size), and by at most 0.03."], "outcome": "On the lowest proposed path DFT couldn't converge this step's saddle, so the barrier is only an estimate, which may be too high or too low. The top is no stationary point: DFT relaxed it with its reacting coordinates held where PET-MAD's path was highest, and with springs on any other bond within the adsorbate that was about to part. ", "reaction_energy_eV": {"rev-vdW-DF2": 2.8, "r²SCAN+rVV10": 3.08, "optB88-vdW": 2.83, "RPBE": 2.82, "range": "0.28 eV, 10% of their mean size (0.28 eV without RPBE)", "signs": "agree"}, "in_rev-vdW-DF2": {"apart": {"WCl*": "W to 5 Si and 2 W", "H*": "H to 1 Si", "W*": "W to 5 Si and 2 W", "HCl*": "no bond to the slab"}, "at_the_top": {"bonds_to_the_slab_Å": {"W1–Si(s)": [2.45, 2.46, 2.47, 2.49, 2.52], "W1–W(s)": [3.16, 3.2]}, "own_bonds_Å": {"Cl2–H3": 1.31}, "bader_charge_e": -0.14, "bader_charges_e": {"W1": -0.05, "Cl2": -0.34, "H3": 0.25}, "work_function_eV": {"clean": 4.63, "with_it": 4.75}, "d_band_centre_of_the_bonded_atoms_when_clean_eV": -0.31, "largest_move_of_a_slab_atom_Å": 0.29, "wavenumbers_cm-1": "29i 28 62 107 127 138 159 247 2502"}}, "run_times": ["a search for a fragment's poses with the learned potential PET-MAD (86 atoms): 199 s on 16 vCPUs (AMD EPYC).", "a search for a step's saddles with the learned potential PET-MAD (87 atoms): 2,077 s on 16 vCPUs (AMD EPYC).", "rev-vdW-DF2 search for a saddle and its ends in our DFT code, with the learned potential PET-MAD choosing the steps (87 atoms): 3,553 s on 16 vCPUs (AMD EPYC).", "rev-vdW-DF2 relaxation of a slab in our DFT code (84 atoms): 26 s on 16 vCPUs (AMD EPYC).", "rev-vdW-DF2 single point on a slab in our DFT code, with a search for lower electronic states, 3 runs (84 to 87 atoms): 16 to 241 s each on 16 vCPUs (AMD EPYC).", "r²SCAN+rVV10 single point on a slab in our DFT code, with a search for lower electronic states, 2 runs (84 to 87 atoms): 82 to 160 s each on 16 vCPUs (AMD EPYC).", "optB88-vdW single point on a slab in our DFT code, with a search for lower electronic states, 2 runs (84 to 87 atoms): 29 to 48 s each on 16 vCPUs (AMD EPYC).", "RPBE single point on a slab in our DFT code, with a search for lower electronic states, 2 runs (84 to 87 atoms): 19 to 38 s each on 16 vCPUs (AMD EPYC).", "searches for saddles and their ends with a learned potential, and not DFT (87 atoms): 31 s on one shared H100.", "rev-vdW-DF2 force constants of an adsorbate by finite differences in our DFT code (87 atoms): 314 s on 16 vCPUs (AMD EPYC)."]}